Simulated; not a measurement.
{"formula": "K4Si23", "space_group": "Pm-3n", "property": "sound speeds, the Debye temperature, and rough estimates of the thermal conductivity", "method": {"name": "Christoffel's equation for sound, starting from the crystal as relaxed in LAK", "program": "VASP 6.6.1", "run_in": "LAK", "by_quantity": ["Debye temperature, longitudinal speed of sound, transverse speed of sound: LAK, from the elastic constants"], "in_general": "The elastic constants, from strained cells in the ground state's own method, give the speeds and the Debye temperature. Cahill's model gives the conductivity of a glass, and Slack's formula a rough one for the crystal, with no scattering calculated and the anharmonicity guessed from Poisson's ratio. In our test on 51 measured crystals, with r²SCAN's elastic constants, Slack's was typically off by a factor of 2.6, either way. The ground state's own program gives the stresses. Our own scripts fit the elastic constants to them, and apply the published formulas."}, "structure": {"cell": {"a": 10.307}, "sites": [["K", "2a", 0, 0, 0], ["K", "6c", 0.25, 0, 0.5], ["Si", "6d", 0.25, 0.5, 0], ["Si", "16i", 0.185, 0.185, 0.185], ["Si", "24k", 0, 0.1185, 0.3063]], "relaxed_in": "LAK", "starting_structure": "a calculated one from the Materials Project"}, "values": {"longitudinal_sound_speed_of_a_polycrystal_in_km/s": 8.21, "shear_sound_speed_of_a_polycrystal_in_km/s": 5.04, "Debye_mean_of_the_sound_speeds_in_km/s": 5.56, "highest_sound_speed_in_any_direction_in_km/s": 8.38, "lowest_sound_speed_in_any_direction_in_km/s": 4.76, "acoustic_impedance_of_a_polycrystal_in_MRayl": 20.0, "Debye_temperature_from_the_elastic_constants_in_K": 607, "least_lattice_thermal_conductivity_at_300_K_by_Cahill's_model_in_W/(m_K)": 1.1, "lattice_thermal_conductivity_at_300_K_by_Slack's_formula_in_W/(m_K)": null}, "notes_on_the_results": {"notes": ["Sound, from the elastic constants by VASP's LAK: in a polycrystal 8.21 km/s lengthwise and 5.04 in shear, from a bulk modulus of 81.5 GPa, a shear modulus of 61.9 GPa and a density of 2.43 g/cm³. Its acoustic impedance is 20.0 MRayl.", "The three waves' speeds in km/s are 7.98, 5.25 and 5.25 along a. Over all directions they range from 4.76 to 8.38.", "Debye temperature: 607 K, from a mean speed of 5.56 km/s, which is over the single crystal's directions and weights the slowest waves most.", "Cahill's model gives 1.10 W/(m K) at 300 K for the conductivity that its lattice would have as a glass, which is roughly the least that it could have.", "In LAK it is a metal, whose electrons carry and scatter heat, so Slack's estimate is left out."]}, "run_times": {"this_calculation": ["The learned potential PET-OMat, finite-difference Hessian to precondition DFT's relaxation, 2 runs (54 atoms): 14 s each on 4 vCPUs (Intel Xeon).", "VASP, LAK relaxation in a fixed cell for the elastic constants, 2 runs (54 atoms, 6×6×6 k-mesh): 64 min (5 steps) and 78 min (4 steps) on 32 vCPUs.", "Together these used 76 vCPU-hours."]}}